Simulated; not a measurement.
{"formula": "GaAl2As3", "space_group": "Cc", "property": "band gap under pressure", "method": {"name": "r²SCAN, from cells of slightly less and more volume with the shape and atoms relaxed, at 0 K", "program": "dft", "known_error": "In our tests of r²SCAN on nine mostly stiff crystals without moments, the gap's dE/d ln V was on average 1.0 eV from the measured one and its dE/dP 7 meV per GPa, though a soft crystal's error per GPa can be many times that."}, "notes": ["The remaining notes are on the crystal's structure and ground state.", "The gap in r²SCAN is typically 20 to 30% too narrow, by our tests."], "caution": "Some of these results are doubtful; see the notes after them.", "values": {"gap_slope_with_pressure_meV_per_GPa": -20.7, "gap_slope_with_log_volume_eV": 1.55, "least_direct_gap_slope_with_log_volume_eV": null, "hydrostatic_bulk_modulus_GPa": 74.9}, "structure": {"cell": {"a": 6.948, "b": 12.042, "c": 6.947, "beta": 109.41}, "sites": [["Ga", "4a", 0, 0.0831, 0], ["Al", "4a", 0.0002, 0.2499, 0.4999], ["Al", "4a", 0.4993, 0.0833, 0.4998], ["As", "4a", 0.3745, 0.4166, 0.1248], ["As", "4a", 0.3749, 0.25, 0.6251], ["As", "4a", 0.3752, 0.0834, 0.125]], "relaxed_in": "r²SCAN", "starting_structure": "a calculated one from the Alexandria database"}, "ground_state": {"method": "r²SCAN", "program": "dft", "energy_above_hull_meV_per_atom": 3, "band_gap_eV": 1.79, "magnetic_order": "none"}, "notes_on_the_results": {"notes": ["With 2% less and more volume (steps of 0.02 in ln V), and the shape and atoms relaxed, the pressure changes by +1.56 and −1.43 GPa, which is a bulk modulus of 74.9 GPa. Each 1% of volume changes a by 0.33%, b by 0.34% and c by 0.33%, and the angles too.", "The r²SCAN gap changes by −32 meV when squeezed and by +30 meV when stretched, so dE/d ln V is 1.55 eV and dE/dP is −20.7 meV per GPa.", "The least direct gap changes by +96 meV when squeezed and by −159 meV when stretched. Those make no single slope. The squeezed side alone gives a dE/d ln V of −4.79 eV and the stretched side −7.95, and neither counts as a result."]}, "run_times": {"this_property": ["r²SCAN relaxation in a fixed cell, 7 runs (12 atoms, 135 k-points): from 19 s (2 steps) to 50 s (3 steps) on 16 vCPUs (AMD EPYC), summing to 3.8 min.", "r²SCAN single point with band energies, 3 runs (12 atoms, 36 k-points, bands at 45 k-points): 21 to 24 s each on 4 vCPUs (AMD EPYC), summing to 68 s.", "Together these used 65 vCPU-minutes."]}}